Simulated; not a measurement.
{"formula": "Sc3Rh2Zn", "space_group": "P4/mmm", "property": "plasma frequency and Fermi velocity", "method": {"name": "r²SCAN", "program": "The DFT code and BoltzTraP2 26.3.1", "known_error": "In our tests on 28 metals, its plasma frequencies missed the measured ones by 13% in the median and were mostly too high, most of all in the magnets Fe and FeSn, at 1.7 and 2.6 times the measured."}, "notes": ["BoltzTraP2 interpolated the bands from 3234 irreducible k-points. The sums over the Fermi surface are at 300 K, without spin–orbit coupling. The plasma frequency is Drude's, unscreened. All electrons are taken to have one mean free path λ, which isn't calculated. Correlations that make electrons heavier are left out."], "structure": {"cell": {"a": 3.217, "c": 9.972}, "sites": [["Sc", "1a", 0, 0, 0], ["Sc", "2g", 0, 0, 0.3229], ["Rh", "2h", 0.5, 0.5, 0.1638], ["Zn", "1d", 0.5, 0.5, 0.5]], "relaxed_in": "r²SCAN", "starting_structure": "a calculated one from the Alexandria database"}, "values": {"plasma_frequency_eV": 4.42, "rms_fermi_velocity_1e5_m_per_s": 5.49, "resistivity_times_mean_free_path_1e-16_ohm_m2": 14.7, "lowest_plasma_frequency_eV": 4.39, "highest_plasma_frequency_eV": 4.48, "resistivity_times_mean_free_path_along_best_axis_1e-16_ohm_m2": 14.5, "resistivity_times_mean_free_path_along_worst_axis_1e-16_ohm_m2": 15.0}, "ground_state": {"method": "r²SCAN", "program": "dft", "energy_above_hull_meV_per_atom": 5, "magnetic_order": "none"}, "notes_on_the_results": {"notes": ["The plasma frequency is 4.39 eV in the ab plane and 4.48 along c, with a root mean square of 4.42. On their own k-mesh, these sums have 0.43 states per eV and atom at the Fermi level.", "The resistivity times λ is 14.5 × 10⁻¹⁶ Ω m² in the ab plane and 15.0 along c, with a harmonic mean of 14.7."]}, "run_times": {"this_property": ["r²SCAN single point with band energies, 6 runs (6 atoms, 432 k-points): from 16 s (bands at 84 k-points) to 24 s (bands at 320 k-points) on 4 vCPUs, summing to 2.1 min.", "r²SCAN single point with band energies, 4 runs (6 atoms, 432 k-points): from 8 s (bands at 462 k-points) to 16 s (bands at 1,617 k-points) on 16 vCPUs (AMD EPYC), summing to 49 s.", "BoltzTraP2, band interpolation and Boltzmann transport, 4 runs (6 atoms, 6 bands): from 6 s (84 irreducible k-points) to 15 s (1,200 irreducible k-points) on 4 vCPUs, summing to 41 s.", "BoltzTraP2, band interpolation and Boltzmann transport (6 atoms, 6 bands, 3,234 irreducible k-points): 61 s on 32 vCPUs (AMD EPYC).", "Together these used 57 vCPU-minutes."]}}